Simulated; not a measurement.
{"material": "Pm-3m RuAl(110) on Fm-3m YSe(100)", "family": "joints between two conductors", "design": {"substrate": "YSe", "film": "RuAl", "fit": 1}, "method": "One abrupt interface between two stoichiometric slabs in vacuum, at 0 K, with the film strained to the substrate. Indices are on the axes of each space group's standard setting. Each crystal was relaxed beforehand in r²SCAN+rVV10 in VASP. The learned potential PET-MAD ranked its faces and endings, and with D3 chose the arrangement, and but for magnetic metals and some other magnets set the film's thinning and inner displacements and each slab's far face, which DFT holds as they are. r²SCAN+rVV10 in our DFT code (PAW, 480 eV, dipole correction) relaxed up to 6 Å on each side of the interface, and the same atoms of each slab alone, for up to three pairs of endings. The values are those of the pair with the highest work of separation less the cost of its two cuts, which is the potential's less what the bare slabs gain in DFT.", "check_against_measurements": {"summary": "The works were compared with published values for 30 pairs. The 6 pairs of solid elements, whose values rest on estimated surface energies, were 0.27 J/m² off (root mean square), but the 24 of a metal on a carbide, nitride or boride, mostly measured as liquid drops and then raised by 28% (the median by which the solid metals' calculated surface energies exceed their liquids' measured surface tensions), were 1.3 J/m² too high on average, and their differences hardly beat predicting none (1.15 against 1.26 J/m²). The work functions of 41 faces, nearly all of elements, were 0.31 eV off, and 0.11 eV too low on average. Works between other compounds, and the distance, are unchecked. About a fifth of the library was added after this comparison: most of its magnets, ordered alloys and semimetals, every crystal of over 24 atoms, and those with Pr, Nd or a noble gas.", "properties": {"work of separation": {"bar": "missed, with an error in a change of 1.18 J/m², against a bar of 0.45 and 1.44 for predicting no change", "least_change_taken_as_resolved": "1.45 J/m²"}, "contact potential": {"bar": "missed, with an error in a change of 0.41 eV, against a bar of 0.30 and 0.82 for predicting no change", "least_change_taken_as_resolved": "0.45 eV"}}}, "warnings": ["Nothing tests how far the two crystals would react in time, or whether this interface could be grown. Other faces, endings or oxygen contents can give very different values."], "substrate": {"formula": "YSe", "space_group": "Fm-3m", "lattice_lengths_A": [5.742, 5.742, 5.742], "face": "(100)", "cells_in_the_ending": 1, "outer_planes_before_relaxing": "YSe, YSe at 2.9 Å", "on_the_relaxed_bare_face": "each element's outermost atom lies at a depth of 0.0 Å for Se and 0.5 Å for Y", "bare_work_function_eV": 2.75}, "film": {"formula": "RuAl", "space_group": "Pm-3m", "lattice_lengths_A": [2.979, 2.979, 2.979], "face": "(110)", "cells_in_the_ending": 1, "outer_planes_before_relaxing": "RuAl, RuAl at 2.1 Å", "on_the_relaxed_bare_face": "each element's outermost atom lies at a depth of 0.0 Å for Al and 0.0 Å for Ru", "note": "The lattice lengths are the unstrained crystal's, and the bare levels the strained film's.", "bare_work_function_eV": 4.83}, "fit": "4 cells of RuAl(110) on 3 of YSe(100), with [001] along [001], in 49.4 Å² and 78 atoms; the film is strained by +2.2% and −3.6% in the plane and +1.1% along its normal", "values": {"work_of_separation_J_per_m2": 2.23, "shortest_distance_across_A": 2.58, "contact_potential_eV": 2.08}, "standard_errors": {}, "definitions": {"work_of_separation_J_per_m2": "The energy to part the interface into two relaxed slabs, with the film still strained.", "shortest_distance_across_A": "The shortest distance between an atom of the substrate and one of the film.", "contact_potential_eV": "The film's work function less the substrate's, on the bare faces that join."}, "search": ["the learned potential PET-MAD, with D3's dispersion, relaxed 32 placings, and has a work of separation of 2.34 J/m² for this one", "YSe ends, before relaxing and in one cell of its face, in YSe, YSe at 2.9 Å", "RuAl ends, before relaxing and in one cell of its face, in RuAl, RuAl at 2.1 Å"], "other_endings": [], "bonding": "shortest distance across 2.58 Å (Ru–Y, the film's atom first); contacts within 1.17 times their covalent radii and 0.7 Å of both atoms' shortest: Ru–Y 8.1 per nm² at 2.58–3.16 Å, Ru–Se 4.0 per nm² at 2.82 Å, Al–Y 4.0 per nm² at 3.05–3.06 Å", "structure": {"cell_A": [[4.06, 4.06, 0.0], [-8.12, 4.06, 0.0], [0.0, 0.0, 38.4]], "symbols": "Y Se Y Se Y Se Y Se Y Se Y Se Y Se Y Se Y Se Y Se Y Se Y Se Y Se Y Se Y Se Ru Al Ru Al Ru Al Ru Al Ru Al Ru Al Ru Al Ru Al Ru Al Ru Al Ru Al Ru Al Ru Al Ru Al Ru Al Ru Al Ru Al Ru Al Ru Al Ru Al Ru Al Ru Al Ru Al Ru Al", "substrate_atoms": 30, "positions_from_the_learned_potential_A": [[-4.06, 4.06, 7.0], [-2.03, 6.09, 6.6], [-2.03, 6.08, 9.58], [-4.06, 4.06, 9.72], [-4.06, 4.06, 12.52], [-2.03, 6.09, 12.52], [-2.03, 6.09, 15.36], [-4.05, 4.05, 15.47], [-4.15, 4.15, 18.82], [-2.01, 6.06, 18.29], [-4.06, 8.12, 7.0], [-6.09, 6.09, 6.6], [-6.09, 6.08, 9.58], [-4.06, 8.12, 9.72], [0.0, 0.0, 12.52], [-6.09, 6.09, 12.52], [-6.08, 6.1, 15.26], [-8.11, 4.06, 15.46], [4.05, 4.06, 18.63], [-6.09, 6.08, 18.01], [-0.0, 4.06, 7.0], [-2.03, 2.03, 6.6], [-2.03, 2.02, 9.58], [-0.0, 4.06, 9.72], [-0.0, 4.06, 12.52], [-2.03, 2.03, 12.52], [-2.02, 2.02, 15.36], [-0.01, 4.07, 15.47], [0.07, 3.96, 18.82], [-2.07, 2.05, 18.29], [-3.02, 3.07, 31.8], [-5.56, 3.58, 31.79], [-4.55, 4.59, 29.68], [-4.04, 2.05, 29.7], [-3.03, 3.07, 27.59], [-5.57, 3.58, 27.57], [-4.56, 4.59, 25.45], [-4.04, 2.05, 25.49], [-3.04, 3.08, 23.39], [-5.61, 3.55, 23.33], [-4.49, 4.55, 21.31], [-4.05, 2.06, 21.34], [0.02, 0.02, 31.8], [1.54, 4.59, 31.79], [-1.51, 1.54, 29.68], [3.06, 3.07, 29.7], [0.02, 0.02, 27.59], [1.54, 4.59, 27.57], [-1.5, 1.55, 25.46], [3.07, 3.08, 25.47], [0.02, 0.03, 23.32], [1.58, 4.63, 23.33], [-1.46, 1.5, 20.91], [3.03, 3.05, 21.29], [-0.99, 5.1, 31.8], [-3.53, 5.61, 31.79], [-2.52, 6.62, 29.68], [-2.01, 4.08, 29.7], [-1.0, 5.1, 27.59], [-3.54, 5.61, 27.57], [-2.52, 6.63, 25.46], [-2.02, 4.08, 25.49], [-0.99, 5.1, 23.39], [-3.51, 5.65, 23.33], [-2.57, 6.67, 20.92], [-2.01, 4.08, 21.34], [2.05, 2.05, 31.8], [-0.49, 2.56, 31.79], [0.52, 3.57, 29.68], [1.03, 1.04, 29.7], [2.05, 2.05, 27.59], [-0.49, 2.56, 27.57], [0.53, 3.58, 25.45], [1.02, 1.04, 25.47], [2.04, 2.06, 23.37], [-0.52, 2.53, 23.33], [0.48, 3.63, 21.31], [1.06, 1.08, 21.27]], "relaxed_positions_A": [[-4.06, 4.06, 7.0], [-2.03, 6.09, 6.6], [-2.03, 6.08, 9.58], [-4.06, 4.06, 9.72], [-4.06, 4.06, 12.52], [-2.03, 6.09, 12.52], [-2.04, 6.1, 15.42], [-4.06, 4.06, 15.47], [-4.13, 4.13, 18.77], [-2.0, 6.06, 18.31], [-4.06, 8.12, 7.0], [-6.09, 6.09, 6.6], [-6.09, 6.08, 9.58], [-4.06, 8.12, 9.72], [0.0, 0.0, 12.52], [-6.09, 6.09, 12.52], [-6.09, 6.09, 15.31], [-8.12, 4.06, 15.48], [4.06, 4.07, 18.61], [-6.09, 6.09, 18.07], [-0.0, 4.06, 7.0], [-2.03, 2.03, 6.6], [-2.03, 2.02, 9.58], [-0.0, 4.06, 9.72], [0.0, 4.06, 12.52], [-2.03, 2.03, 12.52], [-2.02, 2.03, 15.42], [-0.0, 4.07, 15.47], [0.07, 3.99, 18.77], [-2.06, 2.07, 18.31], [-3.03, 3.07, 31.8], [-5.57, 3.57, 31.8], [-4.56, 4.59, 29.69], [-4.05, 2.05, 29.71], [-3.04, 3.07, 27.59], [-5.57, 3.57, 27.58], [-4.56, 4.59, 25.45], [-4.05, 2.05, 25.48], [-3.04, 3.07, 23.38], [-5.61, 3.55, 23.33], [-4.51, 4.54, 21.29], [-4.05, 2.05, 21.33], [0.01, 0.02, 31.8], [1.53, 4.59, 31.8], [-1.51, 1.54, 29.69], [3.05, 3.07, 29.71], [0.01, 0.02, 27.59], [1.53, 4.59, 27.58], [-1.51, 1.54, 25.46], [3.06, 3.07, 25.47], [0.01, 0.02, 23.34], [1.57, 4.62, 23.34], [-1.46, 1.48, 20.99], [3.04, 3.05, 21.31], [-1.0, 5.1, 31.8], [-3.54, 5.6, 31.8], [-2.53, 6.62, 29.69], [-2.02, 4.08, 29.71], [-1.01, 5.1, 27.59], [-3.54, 5.6, 27.58], [-2.53, 6.62, 25.46], [-2.02, 4.08, 25.48], [-1.0, 5.09, 23.38], [-3.52, 5.64, 23.33], [-2.59, 6.68, 21.0], [-2.02, 4.08, 21.33], [2.04, 2.05, 31.8], [-0.5, 2.56, 31.8], [0.52, 3.57, 29.69], [1.02, 1.04, 29.71], [2.04, 2.05, 27.59], [-0.5, 2.56, 27.58], [0.52, 3.57, 25.45], [1.02, 1.03, 25.48], [2.04, 2.05, 23.37], [-0.53, 2.52, 23.33], [0.47, 3.62, 21.3], [1.04, 1.05, 21.3]], "largest_force_eV_per_A": 0.02}, "run_times": ["structure search with the learned potential PET-MAD and D3 (78 atoms): 82 s on 16 vCPUs (Intel Xeon).", "r²SCAN+rVV10 relaxation of a slab in our DFT code, 3 runs (30 to 78 atoms): 32 to 133 s each on 16 vCPUs (Intel Xeon).", "r²SCAN+rVV10 single point of a slab in our DFT code, 3 runs (30 to 78 atoms): 48 to 159 s each on 16 vCPUs (Intel Xeon)."]}